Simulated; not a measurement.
{"step": "Al(CH3)3* + WOF4* → Al(CH3)3F* + WOF3*", "face": "W(110)", "about": "Part of a network of reactions for the thermal atomic layer deposition of W on itself. The slab was cut from the crystal at rev-vdW-DF2's lattice (a = 3.172 Å), and is 6.7 Å thick, with its lowest 50% of atoms held. In rev-vdW-DF2's tests of this slab with Cl, CO and an adatom, a finer k-mesh than the energies' moved an energy of adsorption by up to 0.04 eV (2.1%), a wider cell (where the site was the same) by 0.010 eV (0.5%), and more held layers by 0.02 eV (0.8%), where the percentages are of those energies' mean size.", "method": "Plane-wave PAW DFT in our DFT code. rev-vdW-DF2 made the structures and vibrations, from starts that learned potentials proposed, and r²SCAN+rVV10, optB88-vdW and RPBE are single points on those structures. optB88-vdW is close kin to rev-vdW-DF2, so their agreement shows little, and RPBE has no dispersion, so it binds large fragments too weakly. A star marks what is adsorbed. Each fragment is alone in its cell on a clean face, where a film that grows is crowded and rough. Energies are electronic, with no zero-point energy unless they say so. The slab is W100, with its lowest 50 atoms held, in a cell of 1.78 nm² by 25 Å, with a dipole correction. Its k-mesh is 2×2 shifted for structures and 3×3 shifted for energies, which are extrapolated from a Gaussian smearing of 0.2 eV. Each energy had a search for lower electronic states. rev-vdW-DF2's also tested for a magnet, and the other methods have spin only where it found one. Wavenumbers are with the slab held still, so by the reduced mass the stretch of a bond to one of its atoms is too low, by up to about half where that atom is much the lighter. Reactants and products are each at their lowest found, and apart, from runs that aren't among those timed here. For a metal complex that any cycle doses, a whole silane, H2, O2, O3 and N2O, that is only among the forms in which it lands from the gas. Atoms count as bonded within 1.22 times the sum of their covalent radii plus 0.1 Å, and hollows of different stacking aren't told apart.", "search": "The learned potential PET-MAD began 36 scans and 80 guesses with the bonds half made, and refined the lowest. Another learned potential climbed from 32 copies of the lowest tops. DFT tried 1 of the lowest paths, and a lower one may exist. Moves between sites and conformers are taken to be faster than the step. One calculator jumped between all these structures, which is the likely cause of any warning on its trajectory's energy.", "known_errors": ["Against 15 barriers of small molecules on Ru, Rh, Ir and NiAl, derived from measurements (three are those of functionals that match molecular beams, one of them RPBE), the mean absolute error was 0.41 eV (46% of the mean size) in rev-vdW-DF2, 0.50 (55%) in r²SCAN+rVV10, 0.35 (39%) in optB88-vdW and 0.16 (18%) in RPBE. On average rev-vdW-DF2 put the 7 from the gas 0.56 eV (77%) too low, the 5 splittings on the surface 0.29 eV (31%) too low and the 3 recombinations 0.28 eV (22%) too high. In rev-vdW-DF2, 29 differences between them of over 0.2 eV (0.87 on average) were 58% off, and 86% had the right sign. So rev-vdW-DF2 missed our pass mark (0.2 eV and 25%, with differences under 50% off and 85% right in sign). RPBE met it. Trends between faces are barely tested. No measured case had a halogen, a precursor or a large ligand, or was on Mo or a silicide.", "In all 26 whole reactions that were checked against tabulated enthalpies (of metal halides, carbonyls and RuO₄), all four methods put the way from the gaseous precursor to the film too far uphill, by a mean 1.6 to 1.9 eV a molecule (47% to 57% of the mean size). Their spread doesn't show this error, and how it's shared among the steps is unknown.", "A random 162 steps were searched again on PET-MAD alone, about three times as hard and from another seed. In rev-vdW-DF2 its top was over 0.1 eV lower (about 14% of a typical barrier) in 24, and that much higher in 11. Only 10 of the lower ones were converged saddles that lead to the products, and those were at most 0.5 eV lower.", "As a test of the program alone, VASP made r²SCAN+rVV10 single points on the same structures for 1099 steps of smaller fragments without spin. Its barriers differed from our DFT code's by a mean 0.004 eV (0.6% of their mean size), and by at most 0.03."], "outcome": "The top is a saddle that was converged on DFT's forces, with a negative curvature along its mode. DFT relaxations from its two sides gave the structures before and after it. Those could stop at 0.05 eV/Å, so either may be a shelf and no true minimum.", "top_above_the_reactants_eV": {"rev-vdW-DF2": 0.21, "r²SCAN+rVV10": 0.31, "optB88-vdW": 0.13, "RPBE": 0.32, "range": "0.19 eV, 78% of their mean size (0.18 eV without RPBE)"}, "reaction_energy_eV": {"rev-vdW-DF2": -0.59, "r²SCAN+rVV10": -0.54, "optB88-vdW": -0.67, "RPBE": -0.75, "range": "0.21 eV, 33% of their mean size (0.13 eV without RPBE)", "signs": "agree"}, "rates": {"about": "By transition-state theory, at kT/h over the highest in free energy of the top and the two sides, with no tunnelling, diffusion or count of equivalent paths. Where two fragments meet, a constant is per site, and is to be multiplied by both coverages. The adsorbate's atoms vibrate harmonically on a rigid slab, with imaginary modes and those under 50 cm⁻¹ raised to that, which understates the entropy of what is loosely bound.", "°C": [200, 300, 400], "forward": {"rev-vdW-DF2_zero_point_change_to_the_top_eV": 0.03, "rev-vdW-DF2_prefactor_over_the_top_at_300_°C_per_s": "5.3e+12", "log10_rate_constant_per_s": {"rev-vdW-DF2": [10.2, 10.6, 10.9], "r²SCAN+rVV10": [9.0, 9.7, 10.1], "optB88-vdW": [10.9, 11.3, 11.5], "RPBE": [9.0, 9.7, 10.1], "range": [1.9, 1.6, 1.4], "range_without_RPBE": [1.9, 1.6, 1.4]}}, "backward": {"rev-vdW-DF2_zero_point_change_to_the_top_eV": 0.01, "rev-vdW-DF2_prefactor_over_the_top_at_300_°C_per_s": "2.3e+12", "log10_rate_constant_per_s": {"rev-vdW-DF2": [3.7, 5.3, 6.4], "r²SCAN+rVV10": [3.1, 4.7, 5.9], "optB88-vdW": [3.6, 5.2, 6.3], "RPBE": [0.8, 2.9, 4.3], "range": [2.9, 2.4, 2.1], "range_without_RPBE": [0.6, 0.6, 0.5]}}}, "in_rev-vdW-DF2": {"apart": {"Al(CH3)3*": "Al to 3 W; C to 1 W (×3)", "WOF4*": "W to 4 W; F to 1 W (×3); O to 1 W", "Al(CH3)3F*": "Al to 3 W; C to 1 W (×2); H to 1 W (×2); F to 1 W", "WOF3*": "W to 4 W; F to 1 W (×2); O to 1 W"}, "along_the_path": {"before": {"eV_against_the_top_on_the_structures_mesh": -0.25, "parting_W14–F18_Å": 2.08, "forming_Al1–F18_Å": 3.4, "bonded": "Al to 3 W; C to 1 W (×3); W to 4 W; F to 1 W (×3); O to 1 W"}, "top": {"eV_against_the_top_on_the_structures_mesh": 0.0, "parting_W14–F18_Å": 2.19, "forming_Al1–F18_Å": 2.85, "bonded": "Al to 3 W; C to 1 W (×2); W to 4 W; F to 1 W (×3); O to 1 W"}, "after": {"eV_against_the_top_on_the_structures_mesh": -2.0, "parting_W14–F18_Å": 3.68, "forming_Al1–F18_Å": 1.78, "bonded": "Al to 3 W; C to 3 W; H to 1 W (×2); C to 1 W; W to 4 W; F to 1 W (×3); O to 1 W"}}, "at_the_top": {"bonds_to_the_slab_Å": {"Al1–W(s)": [2.7, 2.83, 2.84], "C2–W(s)": [2.42], "C6–W(s)": [2.51], "W14–W(s)": [2.63, 2.81, 2.98, 3.14], "F15–W(s)": [2.17], "F17–W(s)": [2.17], "F18–W(s)": [2.16], "O19–W(s)": [2.02]}, "own_bonds_Å": {"Al1–C2": 2.14, "Al1–H3": 2.02, "Al1–C6": 2.05, "Al1–C10": 1.97, "W14–F15": 2.04, "W14–F16": 1.91, "W14–F17": 2.07, "W14–F18": 2.19, "W14–O19": 1.83}, "bader_charge_e": -1.72, "bader_charges_e": {"Al1": 1.98, "C2": -0.64, "C6": -0.74, "C10": -0.7, "W14": 1.96, "F15": -0.69, "F16": -0.63, "F17": -0.69, "F18": -0.71, "O19": -0.98}, "work_function_eV": {"clean": 5.04, "with_it": 5.0}, "d_band_centre_of_the_bonded_atoms_when_clean_eV": 0.01, "largest_move_of_a_slab_atom_Å": 0.14, "wavenumbers_cm-1": "71i 63 71 97 97 101 119 125 149 150 154 169 181 187 201 214 223 238 246 260 280 300 320 335 380 414 430 439 455 494 511 590 591 615 635 655 665 682 695 1170 1199 1243 1295 1346 1378 1383 1397 1402 2619 2777 2918 2934 2946 2994 3001 3009 3021", "structure_Å": "Al1 0.00 0.00 2.25; C2 -1.58 -1.43 2.49; H3 -1.18 -1.08 3.47; H4 -2.65 -1.20 2.59; H5 -1.45 -2.52 2.54; C6 1.64 -1.18 2.59; H7 1.23 -2.03 3.15; H8 2.20 -0.50 3.25; H9 2.46 -1.64 1.97; C10 -0.28 1.45 3.56; H11 -1.35 1.68 3.64; H12 0.09 1.13 4.54; H13 0.25 2.38 3.30; W14 4.21 2.73 2.20; F15 5.98 1.72 2.31; F16 3.98 1.88 3.89; F17 2.60 4.02 2.24; F18 2.36 1.58 1.97; O19 5.14 4.30 2.09; W(s) -1.29 -1.03 0.11; W(s) 0.58 1.64 -0.01; W(s) 1.50 -1.04 0.08; W(s) 3.33 1.52 0.04; W(s) 2.42 4.21 0.09; W(s) 6.05 1.60 0.14; W(s) 5.25 4.25 0.07"}}, "notes": ["Whatever has over nine atoms other than H is in a wider cell than the rest. Each energy is taken against its own cell's clean slab.", "Past the top further bonds part, to give Al(CH3)2F* + WOF3* + CH3*, so the path doesn't end at the equation's products, and any backward rate follows only from detailed balance."], "doubts": ["Some of these results are doubtful; see the notes after them."], "notes_on_the_results": {"doubts": ["Al(CH3)3F* has a pose 0.84 eV lower in rev-vdW-DF2 that counts as broken, though its Al–C distance is only 2.71 Å, so its energy depends on where a bond is taken to end."]}, "run_times": ["a search for a fragment's poses with the learned potential PET-MAD (113 atoms): 1,304 s on 16 vCPUs (Intel Xeon).", "a search for a step's saddles with the learned potential PET-MAD (119 atoms): 5,425 s on 16 vCPUs (AMD EPYC).", "rev-vdW-DF2 search for a saddle and its ends in our DFT code, with the learned potential PET-MAD choosing the steps (119 atoms): 5,821 s on 16 vCPUs (Intel Xeon).", "rev-vdW-DF2 relaxation of a slab in our DFT code (100 atoms): 89 s on 16 vCPUs (AMD EPYC).", "rev-vdW-DF2 single point on a slab in our DFT code, with a search for lower electronic states, 2 runs (100 atoms): 66 to 1,211 s each on 16 vCPUs (AMD EPYC, Intel Xeon).", "r²SCAN+rVV10 single point on a slab in our DFT code, with a search for lower electronic states, 2 runs (100 to 119 atoms): 385 to 498 s each on 16 vCPUs (AMD EPYC, Intel Xeon).", "optB88-vdW single point on a slab in our DFT code, with a search for lower electronic states, 2 runs (100 to 119 atoms): 130 to 213 s each on 16 vCPUs (AMD EPYC).", "RPBE single point on a slab in our DFT code, with a search for lower electronic states, 2 runs (100 to 119 atoms): 121 to 159 s each on 16 vCPUs (AMD EPYC, Intel Xeon).", "searches for saddles and their ends with a learned potential, and not DFT (119 atoms): 42 s on one shared H100.", "a run of our DFT code that needed more memory (119 atoms): 1,260 s on 16 vCPUs (Intel Xeon).", "rev-vdW-DF2 single point on a slab in our DFT code, with a search for lower electronic states (119 atoms): 643 s on 32 vCPUs (Intel Xeon).", "rev-vdW-DF2 force constants of an adsorbate by finite differences in our DFT code, 4 runs (119 atoms): 1,378 to 1,670 s each on 16 vCPUs (AMD EPYC, Intel Xeon)."]}